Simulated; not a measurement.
{"formula": "CeEuCo4Si4", "space_group": "P4/mmm", "property": "plasma frequency and Fermi velocity", "method": {"name": "r²SCAN", "program": "The DFT code and BoltzTraP2 26.3.1", "known_error": "In our tests on 28 metals, its plasma frequencies missed the measured ones by 13% in the median and were mostly too high, most of all in the magnets Fe and FeSn, at 1.7 and 2.6 times the measured."}, "notes": ["BoltzTraP2 interpolated the bands from 845 irreducible k-points. The sums over the Fermi surface are at 300 K, without spin–orbit coupling. The plasma frequency is Drude's, unscreened. All electrons are taken to have one mean free path λ, which isn't calculated. Correlations that make electrons heavier are left out.", "These are the figures of the magnetic order that is given, and can change much with that order.", "Where Ce's 4f states lie at the Fermi level, their correlation can make the real velocity and plasma frequency far lower.", "The remaining notes are on the crystal's structure and ground state.", "r²SCAN can give a metal moments that are too large, or that the real one lacks, and can choose the wrong order."], "caution": "The crystal's structure or ground state is in some doubt; see the notes after the results.", "structure": {"cell": {"a": 3.986, "c": 9.65}, "sites": [["Ce", "1a", 0, 0, 0], ["Eu", "1d", 0.5, 0.5, 0.5], ["Co", "4i", 0, 0.5, 0.2465], ["Si", "2g", 0, 0, 0.3603], ["Si", "2h", 0.5, 0.5, 0.1347]], "relaxed_in": "r²SCAN", "starting_structure": "a calculated one, made by putting other elements into a structure from the Materials Project or the Crystallography Open Database and relaxing it with the learned potential PET-OMat"}, "values": {"plasma_frequency_eV": 3.29, "rms_fermi_velocity_1e5_m_per_s": 3.21, "resistivity_times_mean_free_path_1e-16_ohm_m2": 16.5, "lowest_plasma_frequency_eV": 2.95, "highest_plasma_frequency_eV": 3.44, "resistivity_times_mean_free_path_along_best_axis_1e-16_ohm_m2": 14.5, "resistivity_times_mean_free_path_along_worst_axis_1e-16_ohm_m2": 22.9, "spin_polarisation_of_current_percent": -82}, "ground_state": {"method": "r²SCAN", "program": "dft", "energy_above_hull_meV_per_atom": 8, "magnetic_order": "ferrimagnetic", "kind_of_order_is_decided_in_this_method": false}, "notes_on_the_results": {"notes": ["The plasma frequency is 3.44 eV in the ab plane and 2.95 along c, with a root mean square of 3.29.", "The resistivity times λ is 14.5 × 10⁻¹⁶ Ω m² in the ab plane and 22.9 along c, with a harmonic mean of 16.5.", "The mean plasma frequency is 0.98 eV for the majority spin and 3.14 eV for the minority spin, which add in squares. In these sums the two spins have 0.14 and 0.47 states per eV and atom, with root-mean-square velocities of 1.98 and 3.51 × 10⁵ m/s. With one relaxation time, the current's spin polarisation is 82%, in favour of the minority spin.", "The remaining notes are on the crystal's structure and ground state.", "r²SCAN leaves the 4f electron of trivalent Ce at the Fermi level, which can make an insulator a metal. A partly filled 4f shell has several states in r²SCAN, and a calculation can end in one that is up to 0.1 eV per atom above the lowest. r²SCAN puts Eu's filled 4f levels too high, which narrows the gap of a compound of divalent Eu or closes it, and its volume can be 5% too small. It also binds trivalent Eu too weakly, by about 0.6 eV for each Eu atom beyond its usual error, in our test against measurement. r²SCAN puts the magnetic metals Cr, Fe and Co too low in energy beside many of their compounds, so one that has been made can seem unstable, most of all where that element is among its competing phases.", "The magnetic order is undecided, since the lowest states are too close to rank with confidence."]}, "run_times": {"this_property": ["r²SCAN single point with band energies, 8 runs (10 atoms, 800 k-points, spin-polarised): from 23 s (bands at 60 k-points) to 49 s (bands at 320 k-points) on 16 vCPUs (Intel Xeon), summing to 4.6 min.", "BoltzTraP2, band interpolation and Boltzmann transport, 4 runs (10 atoms): from 5 s (21 bands, 60 irreducible k-points) to 12 s (21 bands, 845 irreducible k-points) on 4 vCPUs (Intel Xeon), summing to 30 s.", "Together these used 76 vCPU-minutes."]}}